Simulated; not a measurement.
{"formula": "Pt2NiGa", "space_group": "P4/mmm", "property": "magnetic moments under pressure", "method": {"name": "r²SCAN, from cells of slightly less and more volume with the shape and atoms relaxed, at 0 K", "program": "dft", "known_error": "In our tests of r²SCAN on three strongly magnetic metals, the net moment's fall with pressure was within 12% of the measured one in two of them, but three times too small in YFe₂, and in 29 crystals whose d ln m/d ln V was 1 or more, another meta-GGA found no magnetic order in half, and typically differed by a factor of two in the rest."}, "notes": ["The values leave out spin–orbit coupling.", "The remaining notes are on the crystal's structure and ground state.", "r²SCAN can give a metal moments that are too large, or that the real one lacks, and can choose the wrong order."], "values": {"log_moment_slope_with_log_volume": 1.16, "hydrostatic_bulk_modulus_GPa": 222}, "structure": {"cell": {"a": 3.897, "c": 3.622}, "sites": [["Pt", "2e", 0, 0.5, 0.5], ["Ni", "1a", 0, 0, 0], ["Ga", "1c", 0.5, 0.5, 0]], "relaxed_in": "r²SCAN", "starting_structure": "a calculated one from the Open Quantum Materials Database"}, "ground_state": {"method": "r²SCAN", "program": "dft", "energy_above_hull_meV_per_atom": 0, "magnetic_order": "ferromagnetic"}, "notes_on_the_results": {"notes": ["With 2% less and more volume (steps of 0.02 in ln V), and the shape and atoms relaxed, in the same magnetic order, the pressure changes by +4.68 and −4.22 GPa, which is a bulk modulus of 222 GPa. Each 1% of volume changes a by 0.31% and c by 0.37%.", "The integral of the spin density's size, which is 0.29 μB per atom, changes by −2.34% when squeezed and by +2.31% when stretched, so d ln m/d ln V is 1.16. The net moment changes by −0.013 and +0.012 μB per formula unit."]}, "run_times": {"this_property": ["r²SCAN relaxation in a fixed cell, 5 runs (4 atoms, 3,744 k-points, spin-polarised, 1 step): 11 to 14 s each on 16 vCPUs (AMD EPYC), summing to 58 s."]}}